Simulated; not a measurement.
{"material": "amorphous Ge₃₉Si₁₁S₅₀", "nominal_atomic_percent": {"Ge": 39.0, "S": 50.0, "Si": 11.0}, "how_its_cells_were_made": "A learned potential (a NEP) cooled 6 melts of about 100 atoms (starting temperature 1200 K) at 0.7 K/ps, under 0.3 GPa, and another, PET-MAD, annealed them. VASP, in r²SCAN+rVV10 without spin, then relaxed each glass's atoms and volume at 0 K. The melts were cooled under a load, which was chosen to bring six trial glasses near their measured densities. So fast a quench leaves more disorder than a real glass has, and the composition may really crystallise or unmix.", "cell": "Number 2 of 6. One cell's values scatter about the glass's.", "atoms_in_the_cell": {"Ge": 39, "S": 50, "Si": 11}, "structure": {"method": "A learned potential's quench, last relaxed in r²SCAN+rVV10 by our DFT code.", "cubic_cell_side_angstrom": 13.397, "positions_angstrom": {"Ge": [[1.85, 4.37, 2.22], [11.11, 4.6, 12.55], [12.71, 3.78, 2.75], [10.18, 11.42, 3.95], [7.23, 5.64, 11.42], [4.23, 7.95, 0.73], [4.37, 1.57, 11.71], [10.66, 3.01, 10.75], [3.16, 11.96, 3.02], [5.52, 5.03, 13.09], [12.62, 7.86, 0.68], [10.75, 3.46, 1.3], [9.63, 1.25, 1.78], [3.27, 5.23, 12.19], [12.15, 10.38, 6.01], [9.73, 8.72, 8.06], [12.55, 0.87, 12.99], [10.15, 12.19, 1.53], [6.01, 2.66, 13.22], [2.87, 1.97, 1.58], [5.76, 9.98, 0.66], [6.63, 2.0, 6.63], [6.16, 12.8, 1.84], [2.71, 4.69, 9.89], [13.18, 6.02, 12.31], [1.65, 0.74, 9.56], [5.54, 12.9, 10.9], [10.26, 8.46, 13.17], [8.95, 11.57, 10.48], [6.95, 13.05, 7.73], [11.14, 11.7, 9.04], [4.79, 5.69, 8.85], [9.57, 6.42, 11.84], [10.01, 10.93, 12.72], [5.54, 10.44, 11.43], [8.21, 1.45, 13.23], [7.43, 3.02, 4.36], [9.27, 4.09, 8.88], [0.14, 5.61, 9.72]], "S": [[4.89, 12.14, 4.47], [2.96, 10.44, 6.73], [8.88, 7.13, 4.63], [12.48, 12.46, 1.24], [10.2, 6.15, 9.65], [10.94, 1.22, 7.16], [1.34, 4.46, 13.25], [11.21, 9.36, 9.95], [10.01, 10.98, 7.07], [5.21, 1.87, 1.84], [2.28, 7.65, 1.86], [11.21, 9.37, 3.2], [9.45, 4.0, 5.47], [13.13, 12.65, 11.45], [4.38, 5.29, 4.46], [6.44, 6.89, 9.71], [4.12, 7.27, 7.4], [7.61, 3.61, 10.56], [7.4, 9.94, 10.25], [4.5, 1.77, 5.64], [10.1, 1.01, 11.85], [5.95, 4.26, 7.32], [5.52, 6.25, 1.52], [2.05, 0.47, 3.07], [12.05, 5.7, 3.83], [3.9, 9.75, 9.99], [0.11, 10.84, 8.02], [8.07, 10.32, 3.87], [7.1, 12.87, 13.04], [8.56, 8.0, 1.25], [11.84, 8.07, 6.94], [7.56, 0.14, 10.0], [4.67, 12.83, 8.55], [12.97, 2.34, 10.05], [6.17, 10.08, 7.01], [2.54, 1.06, 12.89], [4.67, 8.71, 4.07], [3.31, 7.45, 12.14], [12.44, 4.07, 7.02], [12.26, 1.98, 4.14], [1.59, 10.51, 3.68], [1.08, 1.13, 7.34], [8.43, 1.03, 3.67], [9.04, 4.72, 2.12], [3.53, 2.49, 9.75], [1.04, 7.8, 9.42], [4.05, 11.72, 0.96], [0.34, 9.58, 12.9], [2.35, 4.33, 6.73], [1.5, 7.44, 5.18]], "Si": [[12.41, 11.18, 12.81], [9.21, 8.7, 3.14], [4.29, 3.8, 5.99], [9.95, 5.45, 3.89], [4.47, 10.7, 8.21], [12.89, 8.92, 8.62], [12.74, 2.15, 7.94], [4.68, 10.29, 5.51], [11.25, 2.82, 5.77], [3.07, 6.19, 5.91], [2.57, 8.6, 3.71]]}}, "density": {"method": "The volume that VASP's r²SCAN+rVV10 gave after the learned potential's quench.", "known_error": "It was about 4% under the measured density in 32 chalcogenide glasses and films.", "g_per_cm3": 3.28}, "thermal_conductivity": {"method": "Calculated by the harmonic theory of Allen and Feldman, in r²SCAN+rVV10 without spin, by our plane-wave PAW DFT code. That relaxed the cell's atoms again at its volume, to 0.003 eV/Å, and found its force constants by perturbation theory, at 300 eV and Γ. They were interpolated to 4×4×4 wavevectors, with the long-ranged forces of the Born charges. A mode's diffusivity sums its couplings to the others by the heat flux, and we gave that sum's delta function a Gaussian's standard deviation of 0.64 meV, which is four spacings of the lower half of the modes. The modes have Bose–Einstein statistics, and the structure is frozen at every temperature. Anharmonicity, the long free paths of sound waves, any electrons' heat and a film's interfaces are left out.", "known_error": "It usually reads low, and it failed its check on changes. For about 35 chalcogenide glasses and films at room temperature, it gave a median of about 0.75 of the measured value, and 0.6 to 1.15 for eight in ten. Most bulk selenides read about 0.7, as did Ge₂Sb₂Te₅, the best-measured film, while one laboratory's films and two Te-rich glasses mostly read high. It followed the changes among bulk Ge–Ga–Se glasses, but among like tellurides it did worse than assuming none. Other temperatures are unchecked, and many such glasses soften or crystallise below 600 K.", "at_300_k_w_per_m_k": 0.242, "along_x_y_and_z_at_300_k_w_per_m_k": [0.18, 0.265, 0.282], "by_temperature_w_per_m_k": {"100 K": 0.2, "150 K": 0.222, "200 K": 0.233, "250 K": 0.239, "300 K": 0.242, "400 K": 0.246, "500 K": 0.248, "600 K": 0.249}}, "dielectric_response": {"method": "Perturbation theory in r²SCAN+rVV10 by our DFT code, on one shifted k-point, with the ions' part from the harmonic modes at Γ. One soft mode can dominate that part in a cell.", "known_error": "These weren't checked against measurements, and defect levels in a quenched cell's gap can inflate them. In 99 chalcogenide cells the electronic constant was a median 6% above that of a method in VASP, and the static one 9%. In this cell, the program warned that the k-points may be too few for this response.", "electronic_dielectric_constant": 8.58, "static_dielectric_constant": 14.7, "mean_born_charges_e": {"Ge": 1.54, "S": -1.78, "Si": 2.6}}, "run_times": ["r²SCAN+rVV10 relaxation, perturbation theory with a field and Allen–Feldman sums in our DFT code (100 atoms): 493 s on 16 vCPUs (AMD EPYC)."]}